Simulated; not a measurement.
{"formula": "HfNiSn", "space_group": "F-43m", "property": "relaxed structure and ground state", "method": {"name": "r²SCANh", "program": "dft", "in_general": "The crystal is relaxed with density functional theory in a plane-wave PAW code, using r²SCANh, a hybrid of r²SCAN with a tenth of exact exchange, with spin. DFT starts from a learned potential's guess (PET-MAD or PET-OMat) where that lies near the starting structure, and from the starting structure too where the guess goes far. A few collinear magnetic orders are tried wherever a moment survives, and the relaxation keeps the starting symmetry unless such an order lowers it. All this is at 0 K, for perfectly ordered crystals, without zero-point energy, spin–orbit coupling, a Hubbard U or long-range dispersion forces. Here r²SCAN relaxes each crystal first and searches its magnetic orders. r²SCANh then relaxes it again on a coarser k-mesh, and its energy is corrected to the usual mesh by the change that r²SCAN shows between the two. That leaves an error of about 2 meV per atom in an insulator, and up to 20 in a metal. Where both functionals give a crystal no moments and a gap of over 0.15 eV, and r²SCAN shows that the coarser mesh displaces its structure, that is corrected in the same way.", "caveats": ["Elemental Ni's magnetic order and energy are in doubt, since its d orbitals have several states. In our tests in HSE06, a ferromagnet of lower symmetry lay 0.05 eV per atom below the cubic one that was compared."]}, "notes": ["Elemental Ni's magnetic order and energy are in doubt, since its d orbitals have several states. In our tests in HSE06, a ferromagnet of lower symmetry lay 0.05 eV per atom below the cubic one that was compared."], "structure": {"cell": {"a": 6.064}, "sites": [["Hf", "4a", 0, 0, 0], ["Ni", "4c", 0.25, 0.25, 0.25], ["Sn", "4b", 0.5, 0.5, 0.5]], "relaxed_in": "r²SCANh", "starting_structure": "a calculated one from the Materials Project", "before_relaxation": {"space_group": "F-43m", "cell": {"a": 6.069}, "sites": [["Hf", "4a", 0, 0, 0], ["Ni", "4c", 0.25, 0.25, 0.25], ["Sn", "4b", 0.5, 0.5, 0.5]]}}, "values": {"volume_Å3_per_atom": 18.58, "density_g_per_cm3": 10.6, "formation_energy_eV_per_atom": -0.724, "band_gap_eV": 0.77, "least_direct_gap_eV": 1.78, "magnetic_order": "none"}, "notes_on_the_results": {"notes": ["Relaxed HfNiSn: space group F-43m, 3 atoms in the primitive cell, 18.58 Å³ per atom, 10.60 g/cm³", "Neighbours: Hf has 4 Ni at 2.63 Å and 6 Sn at 3.03 Å. Ni has 4 Hf at 2.63 Å and 4 Sn at 2.63 Å. Sn has 4 Ni at 2.63 Å and 6 Hf at 3.03 Å.", "Formation energy: −0.724 eV per atom, from hcp Hf (space group P6_3/mmc), ferromagnetic fcc Ni (space group Fm-3m) and grey Sn (space group Fd-3m).", "Magnetism: no moments. No lower state with moments came from a search in r²SCAN, or from a start with high spins in r²SCANh.", "r²SCAN had relaxed the crystal to 18.70 Å³ per atom.", "Band gap (r²SCANh): 0.77 eV, indirect, from Γ to X. The least direct gap is 1.78 eV, at X. On this structure r²SCAN's gap is 0.51 eV, and its least direct gap is 1.41 eV."]}, "run_times": {"this_calculation": ["r²SCAN single point, 5 runs (3 atoms): from 4 s (6×6×6 k-mesh, spin-polarised) to 5 s (864 k-points) on 4 vCPUs (AMD EPYC), summing to 21 s.", "r²SCAN relaxation (3 atoms, 7×7×7 k-mesh, 4 steps): 4 s on 4 vCPUs (AMD EPYC).", "r²SCANh single point, 3 runs (3 atoms): from 7 s (5×5×5 k-mesh) to 16 s (7×7×7 k-mesh) on 16 vCPUs, summing to 34 s.", "r²SCANh single point (3 atoms, 5×5×5 k-mesh, spin-polarised): 34 s on 16 vCPUs (AMD EPYC).", "r²SCANh relaxation (3 atoms, 5×5×5 k-mesh, 4 steps): 12 s on 16 vCPUs (AMD EPYC).", "r²SCAN single point with band energies, 2 runs (3 atoms, 7×7×7 k-mesh): 4 s (bands at 83 k-points) and 4 s (bands at 6 k-points) on 4 vCPUs (AMD EPYC).", "r²SCANh single point with band energies (3 atoms, 7×7×7 k-mesh, bands at 2 k-points): 12 s on 16 vCPUs (AMD EPYC).", "Together these used 27 vCPU-minutes."]}}